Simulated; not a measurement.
{"formula": "PtAu", "space_group": "Cmmm", "property": "Bader charges", "method": {"name": "r²SCAN, with Bader's analysis of the density", "program": "our DFT code", "known_error": "In our tests on over 100 crystals, our DFT code's and VASP's mean charges of an element differed by 0.01 e in the median, and by about 0.3 e at most, in perchlorates, where our DFT code's match a calculation with all the electrons."}, "notes": ["A Bader charge is not an oxidation state: in a salt it's usually smaller, and in an alloy it also counts how the atoms share the space.", "Our own script averages the atoms' charges, and gives any maximum of the density on a bond between two like atoms of a non-metal or metalloid to those atoms.", "Electrons between the atoms, as in an electride, count as an atom's unless the density has a maximum there.", "The values leave out spin–orbit coupling."], "caution": "The crystal's structure or ground state is in some doubt; see the notes after the results.", "structure": {"cell": {"a": 2.787, "b": 4.853, "c": 4.878}, "sites": [["Pt", "2a", 0, 0, 0], ["Au", "2c", 0.5, 0, 0.5]], "relaxed_in": "r²SCAN", "starting_structure": "a calculated one from the Alexandria database"}, "values": {"mean_charges_e": {"Pt": -0.06, "Au": 0.06}, "mean_basin_volumes_Å3": {"Pt": 16.7, "Au": 16.3}}, "ground_state": {"method": "r²SCAN", "program": "our DFT code", "energy_above_hull_meV_per_atom": 37, "magnetic_order": "none"}, "notes_on_the_results": {"notes": ["The remaining notes are on the crystal's structure and ground state.", "Another structure of this formula, one from the Materials Project in space group R-3m, lies 13 meV per atom below the crystal."]}, "run_times": {"this_property": ["Our DFT code, r²SCAN single point with Bader charges (2 atoms, 6,912 k-points): 14 s on 4 vCPUs (AMD EPYC)."]}}